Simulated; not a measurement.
{"formula": "Rb2PbS2", "space_group": "P2_1/c", "property": "relaxed structure and formation energy", "method": {"name": "r²SCAN+rVV10", "program": "dft"}, "notes": ["A learned potential took the relaxation's first steps, and DFT finished it. No distortion of lower symmetry was looked for, except any that an order of spins or orbitals brings, so the crystal may be unstable against one.", "The values with spin–orbit coupling rest on a further run, with no atom moved. All the others leave it out. In our tests on four compounds of Pb, formation energies lay 0.12 eV per atom below measured enthalpies on average without the coupling, and 0.03 below with it.", "The hull is built from a list of measured and predicted phases of these elements, in the same method. Most of those were relaxed by a learned potential and then loosely by DFT, which in a few left the potential's cell as it was.", "Without spin–orbit coupling, which lowers free atoms of Tl, Pb, Bi and Po, the cohesive energy is too high.", "A label such as Rb1 counts that element's sites, in the structure's order.", "The formation energy is relative to bcc Rb, fcc Pb and orthorhombic S₈.", "Our list of phases has no other structure of this formula, so none was compared.", "Without spin–orbit coupling, the gap in r²SCAN+rVV10 of a compound of Pb, Bi or Po can be far wider than the real one, as it is in PbTe and Bi₂Te₃.", "With spin–orbit coupling a gap in r²SCAN+rVV10 is usually too narrow, so it needn't be nearer the real one than the gap without."], "structure": {"cell": {"a": 10.65, "b": 8.289, "c": 8.124, "beta": 105.72}, "sites": [["Rb", "4e", 0.0343, 0.2335, 0.0164], ["Rb", "4e", 0.3157, 0.6482, -0.0036], ["Pb", "4e", 0.357, 0.146, 0.9294], ["S", "4e", 0.1488, 0.5346, 0.2799], ["S", "4e", 0.46, 0.5327, 0.7063]], "relaxed_in": "r²SCAN+rVV10", "before_relaxation": {"source": "a calculated one from the Open Quantum Materials Database", "space_group": "P2_1/c", "cell": {"a": 10.918, "b": 8.545, "c": 8.204, "beta": 104.65}, "sites": [["Rb", "4e", 0.0305, 0.2393, 0.0128], ["Rb", "4e", 0.3236, 0.653, 0.0059], ["Pb", "4e", 0.3562, 0.1367, 0.9317], ["S", "4e", 0.1495, 0.5341, 0.2834], ["S", "4e", 0.4604, 0.534, 0.708]]}}, "values": {"formation_energy_eV_per_atom": -1.051, "energy_above_hull_meV_per_atom": 10, "cohesive_energy_eV_per_atom": 3.23, "band_gap_eV": 1.85, "gap_is_direct": true, "least_direct_gap_eV": 1.85, "density_g_per_cm3": 4.25, "volume_Å3_per_atom": 34.52, "magnetic_order": "none", "formation_energy_with_spin_orbit_eV_per_atom": -1.023, "band_gap_with_spin_orbit_eV": 1.69, "least_direct_gap_with_spin_orbit_eV": 1.69, "dimensions_of_bonding": 3, "is_polar": false, "nearest_neighbours_Å": {"Pb–S": 2.66, "Rb–S": 3.27}, "neighbours": {"Rb1": "4 S at 3.28 to 3.37 Å [RbS₄, with angles of 94 to 138°]", "Rb2": "5 S at 3.27 to 3.40 Å", "Pb": "3 S (1 at 2.66, 1 at 2.67 and 1 at 2.68 Å) [PbS₃ trigonal pyramid]", "S1": "1 Pb at 2.68 Å and 6 Rb at 3.28 to 3.40 Å", "S2": "2 Pb at 2.66 and 2.67 Å (92° apart) and 3 Rb (1 at 3.27 and 2 at 3.29 Å)"}, "shortest_distances_of_other_pairs_Å": {"Rb–Pb": 3.76, "Pb–Pb": 3.82, "Rb–Rb": 3.83}, "lowest_mixture_of_other_formulas": [{"formula": "Rb4PbS3", "space_group": "Pbca", "share_of_atoms": 0.533, "formation_energy_eV_per_atom": -1.15, "structure_is_by_analogy": true}, {"formula": "Rb2Pb2S3", "space_group": "C2/c", "share_of_atoms": 0.467, "formation_energy_eV_per_atom": -0.96, "structure_is_from": "OQMD"}], "energy_above_that_mixture_meV_per_atom": 10}, "notes_on_the_results": {"notes": ["Through its 3 S, Pb shares an edge with 1 Pb. That count leaves out Rb.", "The relaxed crystal is itself among the listed phases, one from OQMD.", "No moments survive from a start with parallel spins.", "The band gap is direct, at Γ."], "on_the_method": {"known_error": "On compounds with a large volume per atom in our tests, it missed measured formation enthalpies by 0.06 eV per atom and volumes by 1.7% on average. Its competing phases and elements may have used any of our builds. Put on one zero, their energies agreed within 0.13 meV per atom in nine of ten, but about one magnetic run in fifty ended in another state."}}, "run_times": {"relaxation_and_ground_state": ["The learned potential PET-MAD, first guess at the structure, which DFT may not use (20 atoms): 13 s on 4 vCPUs (Intel Xeon).", "r²SCAN+rVV10 single point, 2 runs (20 atoms): 8 s (18 k-points, spin-polarised) and 9 s (60 k-points) on 16 vCPUs (AMD EPYC).", "r²SCAN+rVV10 single point (20 atoms, 12 k-points): 20 s on 4 vCPUs (Intel Xeon).", "r²SCAN+rVV10 relaxation (20 atoms, 18 k-points, 7 steps): 9 s on 16 vCPUs (AMD EPYC).", "r²SCAN+rVV10 single point with band energies, 2 runs (20 atoms, 18 k-points): 7 s (bands at 5 k-points) and 21 s (bands at 50 k-points) on 16 vCPUs.", "r²SCAN+rVV10+SOC single point with band energies, 2 runs (20 atoms, 12 k-points): 17 s (bands at 11 k-points) and 19 s (with a search for the band edges over many further k-points) on 16 vCPUs (AMD EPYC).", "Together these used 26 vCPU-minutes."]}}